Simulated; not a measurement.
{"formula": "BiFeO3", "space_group": "P4mm", "property": "surface energy and band edges", "of": {"face": "(0 0 1)", "terminations": ["half a plane of Bi, with 2 O at 1.35 Å beneath it as cut", "half a plane of Bi, with O at 0.90 Å beneath it as cut"]}, "method": {"name": "r²SCAN+U (U = 2.5 eV on Fe) on a slab", "program": "dft"}, "notes": ["The cut leaves half of one plane on each side, and a face that ends in a whole plane can have very different values.", "The cut breaks 14.4 Bi–O (2.30 Å) bonds per nm², besides 14.4 Bi–O (2.78 Å) contacts, for the two new faces together.", "The slab's two sides differ, so its energy and stress are their means, and any pair of numbers is in the order of the terminations.", "With a U, the d or f electrons at a face may have several states, and no other was sought.", "The slab is bare and stoichiometric. A learned potential (PET-OMat) chose its cut.", "The values leave out spin–orbit coupling.", "The remaining notes are on the crystal's structure and ground state.", "In our tests on oxides, the gap in r²SCAN with a U missed measured ones by 0.5 eV on average, and was about as often too wide as too narrow.", "With spin–orbit coupling a gap in r²SCAN+U is usually too narrow, so it needn't be nearer the real one than the gap without.", "r²SCAN+U can choose the wrong magnetic order, or give one to a crystal that really has none."], "caution": "Some of these results are doubtful; see the notes after them.", "values": {"mean_surface_energy_J_per_m2": null, "ionisation_energy_eV": null, "electron_affinity_eV": null}, "structure": {"cell": {"a": 3.721, "c": 4.788}, "sites": [["Bi", "1a", 0, 0, 0], ["Fe", "1b", 0.5, 0.5, 0.4299], ["O", "1b", 0.5, 0.5, 0.8123], ["O", "2c", 0.5, 0, 0.2826]], "relaxed_in": "r²SCAN+U (U = 2.5 eV on Fe)", "starting_structure": "a calculated one from the Open Quantum Materials Database", "slab": {"atoms": 100, "thickness_A": 23.9, "surface_cell": {"a": 7.44, "b": 7.44, "gamma": 90.0}}}, "ground_state": {"method": "r²SCAN+U", "program": "dft", "energy_above_hull_meV_per_atom": 19, "magnetic_order": "antiferromagnetic"}, "notes_on_the_results": {"notes": ["As cut, the slab has an electric field inside, from a polar cut or from charge that passes between its sides, and it wasn't relaxed. Another termination of this face needn't have one. Such a field tilts a slab's levels, and makes its energy depend on its thickness. So its figures are unreliable, and none is given as a value.", "The remaining notes are on the crystal's structure and ground state.", "Another structure of this formula, a measured one (COD 2102909) in space group R3c, lies 15 meV per atom below the crystal."], "on_the_method": {"known_error": "None applies, since it gives no value."}}, "run_times": {"this_property": ["The learned potential PET-OMat, first guess at the structure, which DFT may not use (10 atoms): 9 s on 4 vCPUs (Intel Xeon).", "The learned potential PET-OMat, screening and relaxations of candidate slabs, 5 runs (at most 96 atoms): from 51 s (1 face) to 4.3 min (12 faces) on 16 vCPUs, summing to 11 min.", "r²SCAN+U single point, 6 runs (spin-polarised, cell with vacuum): from 12 min (50 atoms, 96 k-points) to 3.2 h (120 atoms, 35 k-points) on 32 vCPUs, summing to 9.6 h.", "r²SCAN+U single point, 5 runs (spin-polarised): from 21 s (10 atoms, 81 k-points) to 55 s (10 atoms, 108 k-points) on 4 vCPUs, summing to 3.0 min.", "r²SCAN+U single point, 11 runs (spin-polarised): from 43 s (10 atoms, 1,728 k-points) to 45 min (60 atoms, 9 k-points, cell with vacuum) on 16 vCPUs, summing to 94 min.", "r²SCAN+U relaxation in a fixed cell, 2 runs (12 k-points, spin-polarised, cell with vacuum): 5.8 min (30 atoms, 8 steps) and 27 min (50 atoms, 24 steps) on 16 vCPUs.", "r²SCAN+U single point with band energies (50 atoms, 15 k-points, bands at 29 k-points, spin-polarised, cell with vacuum): 4.8 min on 16 vCPUs (AMD EPYC).", "r²SCAN+U single point with band energies (10 atoms, 54 k-points, bands at 1 k-point, spin-polarised): 13 s on 4 vCPUs (AMD EPYC).", "r²SCAN+U single point, with its SCF unconverged (60 atoms, 64 k-points, spin-polarised, cell with vacuum): 28 min on 32 vCPUs (Intel Xeon).", "HSE06 single point with band energies (10 atoms, 54 k-points, bands at 2 k-points, spin-polarised): 44 s on 16 vCPUs (AMD EPYC).", "Together these used 362 vCPU-hours.", "These runs were for 6 cuts of its faces together."]}}